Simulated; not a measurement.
{"formula": "HfZrCSe", "space_group": "P-3m1", "property": "plasma frequency and Fermi velocity", "method": {"name": "r²SCAN", "program": "The DFT code and BoltzTraP2 26.3.1", "known_error": "In our tests on 28 metals, its plasma frequencies missed the measured ones by 13% in the median and were mostly too high, most of all in the magnets Fe and FeSn, at 1.7 and 2.6 times the measured."}, "notes": ["BoltzTraP2 interpolated the bands from 1293 irreducible k-points. The sums over the Fermi surface are at 300 K, without spin–orbit coupling. The plasma frequency is Drude's, unscreened. All electrons are taken to have one mean free path λ, which isn't calculated. Correlations that make electrons heavier are left out."], "values": {"plasma_frequency_eV": 3.02, "rms_fermi_velocity_1e5_m_per_s": 5.74, "resistivity_times_mean_free_path_1e-16_ohm_m2": 33.7, "lowest_plasma_frequency_eV": 2.39, "highest_plasma_frequency_eV": 3.29, "resistivity_times_mean_free_path_along_best_axis_1e-16_ohm_m2": 28.2, "resistivity_times_mean_free_path_along_worst_axis_1e-16_ohm_m2": 55.5}, "structure": {"cell": {"a": 3.458, "c": 12.493}, "sites": [["Hf", "2d", "1/3", "2/3", 0.094], ["Zr", "2d", "1/3", "2/3", 0.4039], ["C", "1a", 0, 0, 0], ["C", "1b", 0, 0, 0.5], ["Se", "2d", "1/3", "2/3", 0.7537]], "relaxed_in": "r²SCAN", "starting_structure": "a calculated one from the Open Quantum Materials Database"}, "ground_state": {"method": "r²SCAN", "program": "dft", "energy_above_hull_meV_per_atom": 1, "magnetic_order": "none"}, "notes_on_the_results": {"notes": ["The plasma frequency is 3.29 eV in the ab plane and 2.39 along c, with a root mean square of 3.02. On their own k-mesh, these sums have 0.17 states per eV and atom at the Fermi level.", "The resistivity times λ is 28.2 × 10⁻¹⁶ Ω m² in the ab plane and 55.5 along c, with a harmonic mean of 33.7."]}, "run_times": {"this_property": ["r²SCAN single point with band energies (8 atoms, 450 k-points, bands at 88 k-points): 38 s on 4 vCPUs (Intel Xeon).", "r²SCAN single point with band energies, 6 runs (8 atoms, 450 k-points): from 9 s (bands at 182 k-points) to 89 s (bands at 1,293 k-points) on 16 vCPUs, summing to 2.5 min.", "BoltzTraP2, band interpolation and Boltzmann transport, 4 runs (8 atoms, 5 bands): from 6 s (88 irreducible k-points) to 16 s (1,293 irreducible k-points) on 4 vCPUs (AMD EPYC), summing to 35 s.", "Together these used 45 vCPU-minutes."]}}